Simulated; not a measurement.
{"formula": "ScMoO4", "space_group": "Pbcn", "property": "altermagnetism and spin splitting", "method": {"name": "r²SCAN+U (U = 2.7 eV on Mo)", "program": "dft", "known_error": "Its classing of a given order agreed with a second analysis for all 137 antiferromagnets in our tests, so it is as sure as the calculated order and structure."}, "notes": ["The remaining notes are on the crystal's structure and ground state.", "The gap in r²SCAN+U may be too narrow, but a U on Mo or W can also open a gap in a crystal that is really a metal.", "r²SCAN+U can choose the wrong magnetic order, or give one to a crystal that really has none.", "A U can give moments to a compound with one d electron that really has none, as it does the metal SrVO₃, and VO₂, whose ions really pair."], "structure": {"cell": {"a": 4.747, "b": 5.75, "c": 10.144}, "sites": [["Sc", "4a", 0, 0, 0], ["Mo", "4c", 0, 0.3385, 0.25], ["O", "8d", 0.2041, 0.281, 0.0925], ["O", "8d", 0.2389, 0.0553, 0.3263]], "relaxed_in": "r²SCAN+U (U = 2.7 eV on Mo)", "starting_structure": "a calculated one from the Alexandria database"}, "values": {"is_altermagnet": false, "largest_spin_moment_within_a_sphere_μB": 0.55, "best_other_order_less_best_altermagnet_meV_per_magnetic_atom": -25}, "ground_state": {"method": "r²SCAN+U", "program": "dft", "energy_above_hull_meV_per_atom": 37, "magnetic_order": "antiferromagnetic"}, "notes_on_the_results": {"notes": ["In the calculated order, spins are parallel out to 4.75 Å, and opposed in all of the Mo–Mo pairs at 5.40 Å and in all at 5.69 Å. The real crystal's pattern can be another.", "It isn't an altermagnet, since an inversion takes one spin's atoms to the other's, which makes the two spins' bands the same at every k-point. Of the orders that were searched, the best altermagnet lies 25 meV per Mo higher. That compares the best order of each sort on the structure and k-points of the search's rougher runs, and so leaves out what each gains by relaxing."]}}